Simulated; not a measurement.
{"formula": "YIrGe", "space_group": "P4/nmm", "property": "orbital make-up of the electronic states", "method": {"name": "r²SCAN, with Löwdin's projections of the states", "program": "our DFT code", "known_error": "In our tests on 61 crystals, our DFT code and VASP agreed within 0.05 eV on a centre and 1 point on a share nine times in ten, but another choice of orbitals often changes a share by 10 to 60% of itself, and typically moves a centre by 0.1 eV, or by 0.3 for an early metal's d and 0.7 for a metal's p."}, "notes": ["Our DFT code projects the states on free atoms' orbitals, made orthogonal by Löwdin's method, and our own script averages over energy, so counts and shares are approximate.", "A shell's centre is the mean energy of the middle 80% of its filled states, over all its element's atoms, and its marks are the means around their 10% and 90% points. Its count includes its share of the bonds, so a formally empty shell has one too.", "Energies are from the Fermi level, and states are counted down to −12 eV, or −17 for Y 4d, Ge 4s and Ge 4p. A shell may have gaps between its marks, so its centre is a mean and needn't be a level. Weight in a distant band can pull a mark far out, and the centre too.", "Densities of states are of both spins, and are converged to about 5%, except beside narrow peaks and in dips. Those at the Fermi level are averaged over about 0.1 eV, so beside a steep edge they take in its tail.", "The rest of the states lies in shells that aren't named, such as most elements' outer s, or in no orbital, as between the atoms. Most metals' empty p shells aren't projected on, so their neighbours' counts and shares take in part of that weight.", "The d shell of Y is wide enough to take in part of the neighbours' states, so its weight in the filled states and at the Fermi level can be too high.", "These states are calculated without spin–orbit coupling, which would split Ir 5d."], "caution": "The crystal's structure or ground state is in some doubt; see the notes after the results.", "structure": {"origin_choice": 2, "cell": {"a": 4.128, "c": 6.896}, "sites": [["Y", "2c", 0.25, 0.25, 0.3162], ["Ir", "2a", 0.75, 0.25, 0], ["Ge", "2c", 0.25, 0.25, 0.7806]], "relaxed_in": "r²SCAN", "starting_structure": "a calculated one from the Alexandria database"}, "values": {"filled_shells": {"Y 4d": {"electrons_per_atom": 2.1, "centre_eV": -2.44, "lower_mark_eV": -7.4, "upper_mark_eV": -0.3}, "Ir 5d": {"electrons_per_atom": 8.0, "centre_eV": -3.21, "lower_mark_eV": -5.5, "upper_mark_eV": -1.3}, "Ge 4s": {"electrons_per_atom": 1.4, "centre_eV": -9.43, "lower_mark_eV": -10.6, "upper_mark_eV": -4.4}, "Ge 4p": {"electrons_per_atom": 3.0, "centre_eV": -3.57, "lower_mark_eV": -5.8, "upper_mark_eV": -0.9}}, "states_at_the_fermi_level_per_eV_per_atom": 0.4, "mean_states_per_eV_per_atom_in_ranges_from_the_fermi_level": {"−1.5 to 0 eV": 0.56, "−0.3 to 0 eV": 0.47, "0 to 0.3 eV": 0.3, "0 to 1.5 eV": 0.45}, "shares_at_the_fermi_level_percent": {"Y 4d": 52, "Ge 4p": 22, "Ir 5d": 15, "Ge 4s": 1, "the rest": 10}, "states_at_the_fermi_level_per_eV_per_atom_of_its_element": {"Y 4d": 0.63, "Ir 5d": 0.18, "Ge 4s": 0.014, "Ge 4p": 0.26}}, "ground_state": {"method": "r²SCAN", "program": "our DFT code", "energy_above_hull_meV_per_atom": 88, "magnetic_order": "none"}, "notes_on_the_results": {"notes": ["Within 1.5 eV of the Fermi level the density of states, per eV and atom and averaged over about 0.1 eV, is highest (0.89) at −0.90 eV. It stays above half of that from −1.18 to −0.43 eV. Within 1.5 eV of the Fermi level it is lowest (0.19) at +1.35 eV.", "The remaining notes are on the crystal's structure and ground state.", "The crystal lies 88 meV per atom above another structure of this formula, one from the Materials Project in space group Pnma."]}, "run_times": {"this_property": ["Our DFT code, r²SCAN single point with density of states (6 atoms, 405 k-points, 2,560-point k-mesh for the density of states): 40 s on 4 vCPUs (Intel Xeon)."]}}